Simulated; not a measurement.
{"material": "A free film of monoclinic (P2₁/c) HfO2 with (-111) faces, 5 layers of cations thick, at its crystal's own lattice, with 2 × (H2O taken up) on each face of the cell", "series": ["A free film of monoclinic (P2₁/c) HfO2 with (-111) faces, 5 layers of cations thick, at its crystal's own lattice, with both faces ended alike. What changes is the ending.", "A free film of monoclinic (P2₁/c) HfO2 with (-111) faces, 5 layers of cations thick, at its crystal's own lattice, with n × (H2O taken up) on each face of the cell. What changes is the number n.", "A free film of a compound in the phase monoclinic (P2₁/c) with (-111) faces, 5 layers of cations thick, at its crystal's own lattice, with 2 × (H2O taken up) on each face of the cell. What changes is the compound.", "A free film of monoclinic (P2₁/c) HfO2 with (-111) faces, at its crystal's own lattice, with 2 × (H2O taken up) on each face of the cell. What changes is the thickness.", "A free film of HfO2 with faces that come from the fluorite cube's {111}, 5 layers of cations thick, at its crystal's own lattice, with 2 × (H2O taken up) on each face of the cell. What changes is the phase and its face."], "method": "Plane-wave PAW DFT in VASP 6.6.1, with static nuclei and a 600 eV cutoff, on a neutral periodic film of Hf20O44H8 with 14 Å of vacuum and a dipole correction. It was cut from the crystal's r²SCAN+rVV10 structure (indexed on a cell of 5.087, 5.183 and 5.249 Å at 90.0°, 99.3° and 90.0°), with a face of 6.693 × 7.262 Å at 63.7°. Energies are on a 1×2 k-mesh that is shifted off Γ. Levels are on a 2×2 one with Γ, which can miss a band's edge, and so are HSE06's energies, as differences from r²SCAN+rVV10's. One-shot HSE06 is HSE06's energy and levels on r²SCAN+rVV10's orbitals, without self-consistency. There is no vibrational energy, substrate or electrode. The learned potential PET-MAD, with an electrostatic term of ours, relaxed 543 arrangements of a face on 1 cut of the crystal, with the inside held, and then 48 whole films. With its steps, r²SCAN+rVV10 relaxed 3 structures, and this is the lowest that keeps the phase. The others ended +0.10 and +0.10 eV from it. No larger cell was searched, and no other phase unless the film fell into it. Every atom was free, with no symmetry. The other functionals' values are single points on that structure and on its crystal's. By our own marks, a film keeps its phase if at most a twentieth of its middle layers' bonds break, as few are new, and as vectors they lie within 0.42 Å of the crystal's on average. A bond that moves by over 1.2 Å counts as broken.", "known_errors": ["r²SCAN+rVV10's adsorption energies of water, with no vibrations, against 10 heats measured on oxides' powders: 39% off on average (our mark is 25%), and 10 are too large in size; the changes between them are 59% off (mark 50%), and 26 of 33 go the right way. This missed our marks.", "r²SCAN+rVV10's adsorption energies of water and ammonia, with no vibrations, against 6 from thermal desorption off single faces of TiO2 and MgO: 24% off on average (our mark is 25%), and 5 are too large in size; the changes between them are 40% off (mark 50%), and 6 of 6 go the right way. This met our marks.", "r²SCAN+rVV10's surface energies with water, against 7 measured on powders: 62% off on average (our mark is 25%), and 0 are too large in size; the changes between them are 92% off (mark 50%), and 13 of 17 go the right way. This missed our marks.", "The crystals' ionisation energies in HSE06, one-shot or self-consistent, against 9 from photoemission on oxides and GaN: 7% off on average (our mark is 10%), and 3 are too large in size; the changes between them are 71% off (mark 50%), and 24 of 27 go the right way. This missed our marks.", "A search with twice the effort, from another seed, found a lower form, by over 0.02 J/m², in 3 of 34 films with an ending or moved ions that keep their phase. The largest gain was 0.09 J/m², or 8% of their mean surface energy.", "The records give the forms so found, but a film with no such start may have missed as much.", "With hydrogen on the faces, the levels depend on which of several nearly tied arrangements is lowest. In 33 of our first 94 watered films with several forms, those within 0.1 eV of each other differed by over 0.5 eV in the vacuum's step, and by up to 1.9 eV, or 30% of an ionisation energy.", "In PBEsol, Quantum ESPRESSO's energies for each area differ from VASP's by 1.1% on average, in 82 of our bare films.", "On average over the 348 of our bare HfO2 films that had both, one-shot HSE06 differs from self-consistent HSE06 by 0.3% in the energy for each area, +0.05 eV (+0.6%) in the ionisation energy and +0.13 eV (+2.5%) in the gap.", "Another code, our DFT code, with its own PAW files, puts the polar, antipolar and tetragonal crystals' r²SCAN+rVV10 energies over the monoclinic's within 2.1 meV per cation of VASP's, and within 3.5%."], "thickness_at_the_crystal's_density_nm": 1.57, "r²SCAN+rVV10_phase": "Of the 50 bonds that its middle has as cut, it has broken 0, and it has made 0 new. As vectors they lie 0.04 Å from the crystal's. The coordination there is 6.7. So it keeps its phase.", "energies": {"about": "The film's energy over that of its crystal and the gases, for the area of its two faces, so it's their mean. The cell takes up 4 H2O, as free molecules at 0 K.", "surface_energy_J_per_m2": {"r²SCAN+rVV10": 0.352, "r²SCAN": 0.221, "PBEsol": 0.171, "LDA": 0.118, "one-shot HSE06": 0.226, "spread_as_percent_of_the_main_value": 66}, "the_compound's_usual_phase": "monoclinic (P2₁/c)", "the_film's_energy_over_that_phase's_crystal_and_the_gases_meV_per_cation": {"r²SCAN+rVV10": 95.8, "r²SCAN": 60.1, "PBEsol": 46.5, "LDA": 32.0, "one-shot HSE06": 61.4}, "coverage": "4.59 × (H2O taken up) per nm²", "energy_of_the_change_from_the_bare_film_eV": {"for": "each (H2O taken up)", "r²SCAN+rVV10": -1.567, "r²SCAN": -1.416, "PBEsol": -1.37, "LDA": -1.739, "one-shot HSE06": -1.229, "methods_agree_on_the_sign": "yes"}}, "r²SCAN+rVV10_stress": {"about": "The film's stress beyond its crystal's, as the mean of its two faces. It's positive where a face would shrink, and x is along the cell's first axis.", "surface_stress_N_per_m": {"xx": 1.94, "yy": 2.28, "xy": -0.7}}, "levels_eV": {"the_top's_vacuum_over_the_bottom's": {"r²SCAN+rVV10": 0.0, "r²SCAN": 0.0, "PBEsol": 0.0, "LDA": 0.0}, "about_the_edges": "Against the vacuum beside each face. The film's own edges are its last filled and first empty levels, wherever in the film they lie. The crystal's edges are those of the bulk, placed by the mean potential at the middle layers' cations, so they leave out surface states and confinement.", "the_film's_own_edges": {"r²SCAN+rVV10": {"top": {"ionisation_energy": 6.52, "electron_affinity": 1.89}, "bottom": {"ionisation_energy": 6.52, "electron_affinity": 1.88}, "gap": 4.64}, "one-shot HSE06": {"top": {"ionisation_energy": 7.26, "electron_affinity": 1.42}, "bottom": {"ionisation_energy": 7.26, "electron_affinity": 1.42}, "gap": 5.84}}, "the_crystal's_edges": {"r²SCAN+rVV10": {"top": {"ionisation_energy": 6.54, "electron_affinity": 1.99}, "bottom": {"ionisation_energy": 6.54, "electron_affinity": 1.98}, "gap": 4.56}, "one-shot HSE06": {"top": {"ionisation_energy": 7.28, "electron_affinity": 1.52}, "bottom": {"ionisation_energy": 7.28, "electron_affinity": 1.52}, "gap": 5.75}}, "change_in_the_crystal's_ionisation_energy_from_the_bare_film_as_the_faces'_mean": {"r²SCAN+rVV10": -0.74, "one-shot HSE06": -0.74, "methods_agree_on_the_sign": "yes"}}, "r²SCAN+rVV10_structure": {"about": "Coordinations are Hoppe's effective ones, with their weighted bond lengths. An anion's charge is Bader's, with its hydrogens'. A face's anions are those down to 1.2 Å under its outer layer of cations.", "space_group_within_0.05_A": "P-1", "its_cut_leaves_two_like_faces": true, "the_crystal": {"coordination": 6.8, "bond_A": 2.125, "bader_charge_e": 2.65, "anions": ["4 O on 3 cations at 2.08 Å, -1.30 e", "4 O on 4 cations at 2.19 Å, -1.35 e"]}, "layers_of_cations_from_the_top": {"coordination": [6.5, 6.8, 6.7, 6.8, 6.5], "bond_A": [2.128, 2.125, 2.124, 2.125, 2.128], "bader_charge_e": [2.65, 2.66, 2.66, 2.66, 2.65]}, "spacings_between_them_A": [3.141, 3.149, 3.149, 3.141], "their_changes_from_the_crystal's_percent": [0.2, 0.4, 0.4, 0.2], "each_face's_anions_and_any_foreign_ones_inside": {"top": ["4 O on 3 cations at 2.12 Å, -1.32 e", "2 O on 4 cations at 2.17 Å, -1.35 e", "1 OH on 1 cation at 2.09 Å, -0.69 e", "1 OH on 2 cations at 2.19 Å, -0.69 e", "1 OH2 on 1 cation at 2.27 Å, +0.02 e"], "bottom": ["4 O on 3 cations at 2.12 Å, -1.32 e", "2 O on 4 cations at 2.17 Å, -1.35 e", "1 OH on 1 cation at 2.08 Å, -0.69 e", "1 OH on 2 cations at 2.19 Å, -0.69 e", "1 OH2 on 1 cation at 2.27 Å, +0.02 e"]}, "cell_A": [[6.693, 0.0, 0.0], [3.221, 6.509, 0.0], [0.0, 0.0, 31.7]], "fractional_positions": {"H": "0.5560 0.7569 0.7790; 0.9941 0.8501 0.7743; 0.2489 0.6970 0.7727; 0.7244 0.3548 0.7545; 0.0026 0.5225 0.2455; 0.4791 0.1792 0.2273; 0.7340 0.0265 0.2258; 0.1724 0.1188 0.2210", "O": "0.0940 0.7053 0.7713; 0.4898 0.6898 0.7618; 0.7808 0.2218 0.7406; 0.1671 0.3294 0.7233; 0.7062 0.8721 0.7181; 0.3974 0.5057 0.7010; 0.1265 0.8887 0.6984; 0.8049 0.5274 0.6784; 0.3629 0.0504 0.6694; 0.7254 0.1733 0.6592; 0.0903 0.6020 0.6389; 0.4605 0.7071 0.6268; 0.0186 0.2323 0.6207; 0.6988 0.8803 0.6040; 0.4220 0.2579 0.5943; 0.1052 0.9040 0.5784; 0.6651 0.4270 0.5720; 0.0244 0.5452 0.5607; 0.4010 0.9604 0.5387; 0.7598 0.0798 0.5272; 0.3201 0.6026 0.5213; 0.0016 0.2499 0.5060; 0.7259 0.6270 0.4940; 0.4074 0.2744 0.4787; 0.9677 0.7971 0.4729; 0.3264 0.9166 0.4613; 0.7032 0.3316 0.4393; 0.0624 0.4499 0.4281; 0.6223 0.9729 0.4217; 0.3056 0.6190 0.4057; 0.0287 0.9966 0.3960; 0.7089 0.6445 0.3793; 0.2669 0.1698 0.3733; 0.6370 0.2750 0.3611; 0.0022 0.7034 0.3408; 0.3645 0.8264 0.3306; 0.9225 0.3495 0.3216; 0.6010 0.9882 0.3017; 0.3299 0.3711 0.2989; 0.0212 0.0047 0.2819; 0.5603 0.5475 0.2767; 0.9465 0.6554 0.2594; 0.2385 0.1860 0.2382; 0.6339 0.1712 0.2288", "Hf": "0.5178 0.1936 0.7059; 0.0416 0.6411 0.7030; 0.4840 0.7449 0.6971; 0.0089 0.1940 0.6878; 0.8196 0.5701 0.6107; 0.3461 0.0145 0.6017; 0.7778 0.1204 0.5959; 0.3015 0.5676 0.5890; 0.1228 0.9389 0.5110; 0.6470 0.3876 0.5025; 0.0805 0.4894 0.4975; 0.6047 0.9380 0.4890; 0.4260 0.3092 0.4110; 0.9497 0.7564 0.4041; 0.3814 0.8625 0.3983; 0.9079 0.3068 0.3893; 0.7186 0.6829 0.3123; 0.2434 0.1320 0.3029; 0.6858 0.2358 0.2970; 0.2096 0.6833 0.2941"}}, "run_times": ["a crystal's r²SCAN+rVV10 relaxation in VASP, with steps from PET-MAD (12 atoms): 473 s on 16 vCPUs (AMD EPYC).", "a search of the faces with the learned potential PET-MAD, 5 runs (60 to 72 atoms): 224 to 572 s each on 16 vCPUs (AMD EPYC, Intel Xeon).", "a film's r²SCAN+rVV10 relaxation in VASP, with steps from PET-MAD, 5 runs (60 to 72 atoms): 486 to 2,186 s each on 16 vCPUs (AMD EPYC, Intel Xeon).", "relaxations with the learned potential PET-MAD, 2 runs (60 to 72 atoms): 45 to 51 s each on 8 vCPUs (AMD EPYC, Intel Xeon).", "a film's single points in VASP, in r²SCAN+rVV10, r²SCAN, PBEsol and the LDA, with Bader's charges by critic2, 2 runs (60 to 72 atoms): 738 to 1,375 s each on 16 vCPUs (AMD EPYC).", "a film's one-shot HSE06 single point in VASP, after one in r²SCAN+rVV10, 2 runs (60 to 72 atoms): 966 to 1,339 s each on 16 vCPUs (AMD EPYC).", "a crystal's single points in VASP, in r²SCAN+rVV10, r²SCAN, PBEsol and the LDA, with Bader's charges by critic2 (12 atoms): 213 s on 8 vCPUs (AMD EPYC).", "a crystal's one-shot HSE06 single point in VASP, after one in r²SCAN+rVV10, 2 runs (12 atoms): 135 to 283 s each on 8 vCPUs (AMD EPYC).", "a crystal's single points in VASP, in r²SCAN+rVV10, r²SCAN, PBEsol and the LDA, with Bader's charges by critic2 (12 atoms): 176 s on 16 vCPUs (AMD EPYC).", "a molecule's r²SCAN+rVV10 relaxation in VASP, and its single points in the other functionals (3 atoms): 457 s on 16 vCPUs (AMD EPYC)."]}